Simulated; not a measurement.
{"material": "Pt₃In with Pd on 7 of 15 Pt sites and Pb on 1 of 5 In sites", "family": "alloyed compounds of solder joints and wire bonds", "design": {"compound": "Pt3In", "pad_additive": "Pd", "pad_percent": 50, "solder_additive": "Pb", "solder_percent": 20}, "formula": "Pt8Pd7In4Pb", "started_from": "a measured structure of the plain compound (Acta Geologica Sinica 71, 332, 1997; Crystallography Open Database 9009698)", "space_group_of_that_start": "Pm-3m", "method": "r²SCAN, at 0 K, with the cell and atoms relaxed and without spin–orbit coupling", "check_against_measurements": {"summary": "For plain compounds the change of volume passed its check against diffraction, where differences between two missed by 1.6 percentage points (root mean square, 106 crystals), or 2.1 for those of Fe and Co (19). So did an additive's effect on it in alloys without Fe or Co, missing by 0.8 in 10 series. The heat was compared with calorimetry on 52 crystals, and on 11 additions, whose effects it missed by 3.7 kJ for each mole of atoms, against a bar of 2.5, and the energy above rivals is unchecked.", "properties": {"change of volume": {"bar": "missed, with an error in an additive's effect of 1.01 percentage points in alloys with Fe or Co, the only ones that missed, against a bar of 1 and 1.7 for predicting no change", "least_change_taken_as_resolved": "2.2 percentage points"}, "heat of reaction": {"bar": "missed, with an error in a change of 11 kJ for each mole of atoms, against a bar of 8 and 27 for predicting no change", "least_change_taken_as_resolved": "11.1 kJ/mol of atoms"}}}, "warnings": "The compound is in the lowest of the ordered structures that were tried, which isn't always the one that is known, and it may form only when hot or under pressure. Most measured compounds of Cu, Ni, Fe and Co give out more heat than is calculated, so a positive heat needn't mean that one doesn't form. The rivals are the elements and a list of binary compounds, calculated in the same way, with no solid solutions or ternary compounds. Phonons aren't tested.", "volume_change_on_forming_from_the_solid_elements_percent": -10.37, "heat_of_formation_kJ_per_mole_of_atoms": -40.26, "energy_above_its_rivals_kJ_per_mole_of_atoms": 1.55, "rivals_lowest_mixture_by_shares_of_the_atoms": {"Pd3In": 0.267, "Pd3Pb": 0.2, "Pt3In": 0.533}, "largest_move_of_an_atom_on_relaxing_angstrom": 0.06, "largest_strain_of_the_cells_shape_percent": 0.9, "passes_the_test_of_stability": true, "test_of_stability": "On relaxing, no atom moves by over 0.6 Å and the cell's shape strains by at most 12%. The crystal also lies at most 5 kJ for each mole of atoms above its rivals, or, if the compound without additives already lies above its own rivals, at most 5 kJ more than that.", "volume_cubic_angstrom_per_atom": 16.27, "density_g_per_cm3": 15.166, "structure_before_relaxing": {"cell_angstrom": [[5.6914, 0.0, 0.0], [0.0, 6.9705, 0.0], [-2.8457, -2.3235, 8.2148]], "symbols": ["Pd", "Pt", "Pd", "In", "Pd", "Pt", "Pt", "In", "Pd", "Pt", "Pd", "Pb", "Pd", "Pt", "Pt", "In", "Pd", "Pt", "Pt", "In"], "fractional_positions": [[0.1, 0.9, 0.7], [0.2, 0.3, 0.9], [0.5, 0.0, 0.0], [0.0, 0.0, 0.0], [0.9, 0.1, 0.3], [0.0, 0.5, 0.5], [0.3, 0.2, 0.6], [0.8, 0.2, 0.6], [0.7, 0.3, 0.9], [0.8, 0.7, 0.1], [0.1, 0.4, 0.2], [0.6, 0.4, 0.2], [0.5, 0.5, 0.5], [0.6, 0.9, 0.7], [0.9, 0.6, 0.8], [0.4, 0.6, 0.8], [0.3, 0.7, 0.1], [0.4, 0.1, 0.3], [0.7, 0.8, 0.4], [0.2, 0.8, 0.4]]}, "structure_after_relaxing": {"cell_angstrom": [[5.6879, 0.0415, 0.0299], [0.0508, 6.9677, 0.0045], [-2.8177, -2.338, 8.1951]], "symbols": ["Pd", "Pt", "Pd", "In", "Pd", "Pt", "Pt", "In", "Pd", "Pt", "Pd", "Pb", "Pd", "Pt", "Pt", "In", "Pd", "Pt", "Pt", "In"], "fractional_positions": [[0.10026, 0.90105, 0.69951], [0.19429, 0.30027, 0.89409], [0.49877, -0.00167, -0.00226], [0.00129, 0.00311, -0.00016], [0.90161, 0.09707, 0.30147], [0.00412, 0.50088, 0.50528], [0.2997, 0.19961, 0.60009], [0.7988, 0.20006, 0.59923], [0.70011, 0.30049, 0.89658], [0.80304, 0.70381, 0.09918], [0.1002, 0.39744, 0.19991], [0.59882, 0.39632, 0.19844], [0.50028, 0.49993, 0.50353], [0.60041, 0.90098, 0.69908], [0.90132, 0.6054, 0.80237], [0.40196, 0.60317, 0.8015], [0.2987, 0.70162, 0.099], [0.39736, 0.09432, 0.30258], [0.70018, 0.79995, 0.40023], [0.1988, 0.7962, 0.40034]]}, "additives_sites": "One ordered arrangement, the lowest that the learned potential PET-MAD found on relaxing candidates. It also gave the starting volume.", "run_times": ["search of arrangements with the learned potential PET-MAD (20 atoms): 78 s on 16 vCPUs (AMD EPYC).", "r²SCAN relaxation of the cell, 2 runs (20 atoms): 526 to 1,149 s each on 16 vCPUs (Intel Xeon).", "r²SCAN bands in the DFT code (20 atoms): 262 s on 16 vCPUs (Intel Xeon)."]}